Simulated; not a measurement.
{"formula": "C14H20N2S2", "space_group": "P-1", "property": "Bader charges", "method": {"name": "r²SCAN+rVV10, with Bader's analysis of the density", "program": "our DFT code", "known_error": "In our tests on over 100 crystals, our DFT code's and VASP's mean charges of an element differed by 0.01 e in the median, and by about 0.3 e at most, in perchlorates, where our DFT code's match a calculation with all the electrons."}, "notes": ["Sites are numbered by element in the order of the structure's list, and are given only where an element's atoms differ by 0.05 e or more.", "A Bader charge is not an oxidation state: in a salt it's usually smaller, and in an alloy it also counts how the atoms share the space.", "Our own script averages the atoms' charges, and gives any maximum of the density on a bond between two like atoms of a non-metal or metalloid to those atoms.", "The remaining notes are on the crystal's structure and ground state.", "In a crystal of molecules, the gap in r²SCAN+rVV10 was typically 35 to 45% narrower than by G₀W₀ in our tests."], "structure": {"cell": {"a": 7.429, "b": 9.751, "c": 10.828, "alpha": 67.61, "beta": 71.03, "gamma": 75.79}, "sites": [["C", "2i", -0.0008, 0.1414, 0.3154], ["C", "2i", 0.0649, 0.2718, 0.4525], ["C", "2i", 0.1744, 0.3283, 0.9098], ["C", "2i", 0.1883, 0.4767, 0.8279], ["C", "2i", 0.2192, 0.2169, 0.8496], ["C", "2i", 0.2483, 0.5156, 0.684], ["C", "2i", 0.252, 0.6777, 0.5955], ["C", "2i", 0.2757, 0.5347, 0.2377], ["C", "2i", 0.2814, 0.2546, 0.7066], ["C", "2i", 0.2954, 0.4034, 0.6243], ["C", "2i", 0.3187, 0.8004, 0.077], ["C", "2i", 0.3137, 0.3724, 0.2427], ["C", "2i", 0.3413, 0.6371, 0.0892], ["C", "2i", 0.3416, 0.1118, 0.3881], ["H", "2i", 0.0083, 0.3851, 0.4556], ["H", "2i", 0.0451, 0.1938, 0.5587], ["H", "2i", 0.1227, 0.5692, 0.2788], ["H", "2i", 0.1273, 0.2977, 1.0215], ["H", "2i", 0.1522, 0.5638, 0.8748], ["H", "2i", 0.168, 0.8456, 0.1106], ["H", "2i", 0.204, 0.102, 0.9145], ["H", "2i", 0.2382, 0.3613, 0.1753], ["H", "2i", 0.2603, 0.6259, 0.0258], ["H", "2i", 0.3062, 0.6886, 0.4859], ["H", "2i", 0.3153, 0.169, 0.6584], ["H", "2i", 0.3154, 0.038, 0.4954], ["H", "2i", 0.342, 0.7309, 0.6208], ["H", "2i", 0.3406, 0.432, 0.5127], ["H", "2i", 0.3549, 0.5483, 0.3009], ["H", "2i", 0.3763, 0.8686, 0.9701], ["H", "2i", 0.3975, 0.8139, 0.1401], ["H", "2i", 0.4673, 0.3425, 0.1997], ["H", "2i", 0.4925, 0.5986, 0.0475], ["H", "2i", 0.4951, 0.1022, 0.3367], ["N", "2i", 0.0576, 0.762, 0.6146], ["N", "2i", 0.2646, 0.263, 0.3823], ["S", "2i", 0.1338, 0.8934, 0.7665], ["S", "2i", 0.2307, 0.0422, 0.2952]], "relaxed_in": "r²SCAN+rVV10", "starting_structure": "a measured one from the Crystallography Open Database"}, "values": {"mean_charges_e": {"C": 0.11, "H": 0.04, "N": -1.17, "S": 0.04}, "charges_of_unlike_sites_e": {"C1": 0.13, "C2": 0.68, "C3": -0.03, "C4": -0.06, "C5": -0.03, "C6": -0.04, "C7": 0.33, "C8": 0.02, "C9": -0.05, "C10": -0.07, "C11": -0.02, "C12": 0.33, "C13": 0.04, "C14": 0.28, "H1": 0.06, "H2": 0.08, "H3": 0.0, "H4": 0.06, "H5": 0.06, "H6": 0.02, "H7": 0.07, "H8": 0.0, "H9": -0.01, "H10": 0.05, "H11": 0.05, "H12": 0.07, "H13": 0.08, "H14": 0.05, "H15": -0.01, "H16": -0.01, "H17": 0.01, "H18": 0.03, "H19": -0.01, "H20": 0.09, "N1": -1.23, "N2": -1.12, "S1": -0.04, "S2": 0.12}, "mean_basin_volumes_Å3": {"C": 9.4, "H": 6.4, "N": 10.5, "S": 28.4}}, "ground_state": {"method": "r²SCAN+rVV10", "program": "our DFT code", "energy_above_hull_meV_per_atom": 142, "magnetic_order": "none"}, "notes_on_the_results": {"notes": ["The remaining notes are on the crystal's structure and ground state.", "Its volume ends 7% smaller than in the measured structure from which it began. The calculation leaves out thermal and zero-point expansion."]}, "run_times": {"this_property": ["Our DFT code, r²SCAN+rVV10 single point with Bader charges (76 atoms, 72 k-points): 44 s on 16 vCPUs (AMD EPYC)."]}}